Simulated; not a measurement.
{"title": "A matched pair for the selective deposition of Mo: Mo(PhEt)₂, with BuPO₃H₂ as the inhibitor, on TiN(100) and on Al₂O₃", "precursor": "Mo(PhEt)₂ [bis(ethylbenzene)molybdenum]", "inhibitor": "BuPO₃H₂ [butylphosphonic acid]", "co-reactant": "H₂ [hydrogen]", "series": ["Selective deposition: each precursor, after BuPO₃H₂ [butylphosphonic acid], on two surfaces. The first is bare TiN(100), and the second is amorphous Al₂O₃ with 7.2 OH per nm²", "Selective deposition: Mo(PhEt)₂ [bis(ethylbenzene)molybdenum], after each inhibitor, on two surfaces. The first is bare TiN(100), and the second is amorphous Al₂O₃ with 7.2 OH per nm²"], "method": "Plane-wave PAW DFT, on periodic slabs. Learned potentials quenched any glass and proposed the poses and paths, and r²SCAN+rVV10 refined the lowest, so it gives the structures, bond lengths and charges. The other functionals' energies are single points on those structures, with hybrids only where the slab has a gap. A lower pose or path may exist, and only a few sorts of first reaction were searched. On a layer those were up to three sorts at what is left of the surface, and one attack on the inhibitor.", "known_errors": "Such calculations failed our test of whether they predict a measured selectivity. A kinetic rule, which we fixed beforehand, turned their energies into a call of growth on one surface, on the other, or with no selectivity. It was right for 22 of 50 published cases (44%), where always saying “no selectivity” is right for 25. Of the 25 selective cases it got 6 and had 3 backwards, and it called 9 of the other 25 selective. Where all the functionals agreed it was right for 19 of 38. On 24 further cases it got 11, as does that same guess. This tests the slabs, the energies and that rule together, and says nothing of any one energy's accuracy. The simpler comparisons of rates that are given here weren't tested themselves, and neither they nor the methods' agreement should be read as a forecast of whether or where a film grows. Each surface is one small, ideal patch, which is taken to stay as it is. A rate is that of the most reactive site that was found, however scarce, so a face with few such sites can seem as reactive as one with many. Steps, grain boundaries, dirt, later reactions, the precursor's decomposition in the gas and the growth of nuclei are left out, so a ratio of first steps' rates isn't a film's selectivity. This method's transition states missed our check against measurements: r²SCAN+rVV10 put 18 of 19, mostly of small molecules on silicon and metals, lower against the gas than experiments do, and was off by 0.38 eV on average (76% of their mean size, or 3.7 decades in a rate at 250 °C), and rev-vdW-DF2 by 0.30 eV (59%). A second check judged r²SCAN+rVV10's mean errors by pass marks that we fixed beforehand. Its measurements are mostly of small molecules, and its desorptions mostly of weakly bound ones, near 200 K. The 55 free-energy barriers to desorption from metals were 22% off, mostly too high, which passes, but is no better than guessing one value for all (rev-vdW-DF2 was 30% off, mostly too low, and misses). Without Au and Ag r²SCAN+rVV10's error is 32%, which would miss. The 31 on bare oxides and graphite were 18% off, which passes (rev-vdW-DF2 was 29% off, and misses). The 20 prefactors of desorption were 1.5 decades off, mostly too high, which only just passes, but is no better than guessing one value for all. The 16 free-energy barriers to a first reaction on metals were 26% off, mostly too low, which misses (rev-vdW-DF2 was 26% off, mostly too low, and misses). The 14 free-energy barriers to a layer's decomposition on metals were 51% off, mostly too high, which misses, and is no better than guessing one value for all (rev-vdW-DF2 was 50% off, and misses). The worst was four times too high, in a perfect layer that left its fragments no free site, and 3 more layers gave no value. The 10 chances that a precursor reacts at a collision were 4.2 decades off, too high in 8, which misses, and is no better than guessing one value for all (rev-vdW-DF2 was 4.0 decades off, too high in 8, and misses). About half of those references are our estimates from the dose that saturates a face, whereas the calculation is for its best site. The 12 chances that H₂ or CH₄ reacts at a collision with a metal were 1.6 decades off, too high in 12, which passes (rev-vdW-DF2 was 1.0 decades off, too high in 10, and passes). The 43 full layers' densities were 27% off, which misses. On metals the outcome was right for 42 of 43 molecules that react on heating, and 18 of 27 that leave whole, which misses. Another 5 of its slowest cases hadn't ended. No rate was checked for a precursor of Mo, Ru or Hf, on a native oxide, or for any precursor on a layer. The Al₂O₃ slab isn't in its lowest form. The values here count from the slab as it was prepared, unless they say otherwise.", "definitions": "Energies are electronic ones, in eV, with no zero-point term. A binding energy, a top and a reaction energy count from the surface and the molecule apart, and are negative where they lie lower. A reaction's top is its highest saddle, or what stands in for one, and its products may lie higher still. Its barrier is that top above the whole molecule's bound state, as it's given. No barrier was searched between that state and the gas or a path's start, so the desorption barrier is taken as the binding's size. A reaction's values are those of the site where its path was followed, and its product may lie lower at another. A table of the fastest reaction's rates takes each method's own fastest at each temperature. But on a layer each reaction's way in from the gas was followed too, and gives the top where it's the harder step. A layer's loss counts from the intact layer, with any co-reactant apart. It's that of one of the better-held molecules, so a weaker one may go sooner, and the last ones later. A method that has no value for it is given r²SCAN+rVV10's in the fates. Those and the uptakes are a freshly dosed layer's, before any co-reactant. A star marks what is bound to the surface, and ·H a molecule or ligand that has taken up a hydrogen.", "rates": {"about": "Rates are by transition-state theory, from each named method's energies on r²SCAN+rVV10's structures, with a value for each temperature. The spread is the range of the methods' logarithms. rev-vdW-DF2 and optB88-vdW are close kin, so their agreement shows little. Gases are ideal, with their translation, rigid rotation, symmetry number and spin. Calculated vibrations are r²SCAN+rVV10's harmonic ones, of the whole molecule and of the surface's light atoms that it engages. A small imaginary one counts as real, and any under 50 cm⁻¹ is raised to that. Estimated vibrations come from a rule of ours, which turns a gas's rigid motions into soft vibrations and is fitted to calculated ones, so their prefactors are only typical ones. On 919 calculated states, most of them outside that fit, it misses the free energy's thermal part by 12% on average (about 13-fold in a rate at 280 °C), and by far more with bulky ligands, so it's shifted to match a like calculated state where there is one. For a bulky precursor that is bonded or reacting on an insulator's layer, that shift instead comes from fits of ours to how tightly its structure is held, made on about 4,000 calculated states. With each face left out in turn, they miss those states' thermal part by 5% on average (about threefold in a rate at 250 °C). They're less sure in the most crowded states, and at a top that is no saddle. On a conductor's layer the same fits are used, and are less sure, since they were made on insulators. They're corrected there by half of their mean miss on the clean face, for that precursor or else for others. Every site is taken to cover 0.2 nm², to match the calculated one, to ignore its neighbours and to trap each molecule that strikes it while it's empty. Desorption follows from that by detailed balance. “At once” marks a constant over kT/h, about 10¹³ s⁻¹, where this theory fails and no spread is given. A reaction's rate is how fast an unreacted site is converted for good, if that were its only reaction. A product can fall back until its by-product leaves, or until a further step uses it up, which is assumed to take a second. Only the time that a site spends unreacted is counted, so a rate can exceed that step's. A reaction with no barrier, whose product lies below the bound molecule, is taken straight from the gas, with no wait as that molecule, so its rate is an upper limit. A layer's group that leaves as a molecule counts as lost only once it's in the gas. An H atom that splits off an arriving molecule on a metal is assumed not to return. The rate includes the wait for a molecule, so it can't exceed the collisions, and methods that all reach that limit may still differ on the barrier. Tunnelling, other conformers and a weakly bound molecule's free gliding are left out, so the spread isn't the whole error. These are single steps on an ideal face, and not rates of growth.", "celsius": [150, 250, 350], "pressures_Pa": {"precursor": 10, "inhibitor": 100, "co-reactant": 100}}, "surfaces": {"TiN(100)": {"is": "bare TiN(100)", "work_function_eV": {"r²SCAN+rVV10": 2.79}}, "Al₂O₃": {"is": "amorphous Al₂O₃ with 7.2 OH per nm²", "note": "This is one patch of 1.1 nm² of one glass, whose sites differ from each other and from other patches'.", "slab's_band_edges_from_the_vacuum_eV": {"r²SCAN+rVV10": {"highest_filled": -6.72, "lowest_empty": -2.13}, "HSE06-D3(BJ)": {"highest_filled": -7.6, "lowest_empty": -1.92}}}}, "precursor_on_the_clean_surfaces": {"Al₂O₃": {"cell": "2.22 nm², 222 atoms before the gas, 1×1 k-points and 540 eV", "whole_molecule": {"held_by": "no bond or hydrogen bond, going by distances", "shortest_distances_Å": {"its H to the face's Al": 2.77}, "bader_charge_of_the_bound_molecule_e": 0.02, "binding_energy_eV": {"r²SCAN+rVV10": -1.14, "rev-vdW-DF2": -0.96, "optB88-vdW": -1.32, "HSE06-D3(BJ)": -1.27, "spread": "0.36 eV (32%)"}, "vibrations": "calculated", "desorption": {"log10_prefactor_per_second_at_250_C": 18.2, "log10_rate_constant_per_second": {"r²SCAN+rVV10": [6.0, 8.3, 9.9], "rev-vdW-DF2": [8.1, 10.0, 11.3], "optB88-vdW": [3.8, 6.6, 8.4], "HSE06-D3(BJ)": [4.4, 7.1, 8.8], "spread": [4.3, 3.4, 2.9]}}}, "fastest_reaction_by_r²SCAN+rVV10_at_250_C": {"equation": "O–H* + Mo(PhEt)₂ → O–Mo(PhEt)(PhEt·H)*", "doubts": ["Some of these results are doubtful; see the notes after them."], "sort": "addition of the face's O–H to its PhEt ligand and its Mo", "lengths_at_its_top_Å": {"O–H, parting": 1.27, "H–C, forming": 1.35, "Mo–O, forming": 2.02}, "bader_charge_of_the_gas's_atoms_at_its_end_e": 0.69, "vibrations": "calculated", "log10_prefactor_per_second_at_250_C": 12.0, "notes_on_the_results": {"doubts": ["By r²SCAN+rVV10 at 250 °C its product mostly falls back, so its rate rests on the assumed further step, and would be higher if that is quicker.", "Its reaction energy is that of a lower form of the product, to which no way was calculated."]}}, "other_reactions": [{"equation": "Mo(PhEt)₂ → Mo(PhEt)* + PhEt", "doubts": ["Some of these results are doubtful; see the notes after them."], "notes_on_the_results": {"doubts": ["Its saddle is very loose, or another motion's."]}}]}}, "inhibitor_on_the_clean_surfaces": {"TiN(100)": {"cell": "1.16 nm², 104 atoms before the gas, 3×3 k-points and 540 eV", "whole_molecule": {"held_by": "1 bond between its P and the face's N and 3 bonds between its O and the face's Ti", "shortest_distances_Å": {"its P to the face's N": 1.66, "its O to the face's Ti": 2.11}, "its_most_stretched_bond": "P–O, by 15%", "bader_charge_of_the_bound_molecule_e": -0.02, "binding_energy_eV": {"r²SCAN+rVV10": -1.8, "rev-vdW-DF2": -1.46, "optB88-vdW": -1.58, "spread": "0.34 eV (19%)"}, "vibrations": "calculated", "desorption": {"log10_prefactor_per_second_at_250_C": 20.9, "log10_rate_constant_per_second": {"r²SCAN+rVV10": [0.8, 4.7, 7.3], "rev-vdW-DF2": [4.8, 7.9, 10.0], "optB88-vdW": [3.4, 6.7, 9.0], "spread": [4.0, 3.2, 2.7]}}}, "fastest_reaction_by_r²SCAN+rVV10_at_250_C": {"equation": "BuPO₃H₂ → O₂P(OH)Bu* + H*, by O–H scission, with the H going to the face's N", "doubts": ["Some of these results are doubtful; see the notes after them."], "sort": "scission of its O–H bond at the face's N", "bader_charge_of_the_gas's_atoms_at_its_end_e": -0.43, "reaction_energy_eV": {"r²SCAN+rVV10": -2.67, "rev-vdW-DF2": -2.26, "optB88-vdW": -2.5, "spread": "0.41 eV (15%)"}, "vibrations": "calculated", "notes_on_the_results": {"doubts": ["No barrier was found on the path to its product, so its rate is an upper limit."]}}, "notes_on_the_results": {"doubts": ["The bound molecule's P has become five-fold, by a covalent bond to the face's N. The binding includes that addition, and no barrier to it was searched for."]}}, "Al₂O₃": {"cell": "1.11 nm², 111 atoms before the gas, 1×1 k-points and 540 eV", "whole_molecule": {"held_by": "1 bond between its O and the face's Al, 2 hydrogen bonds between its H and the face's O and 1 hydrogen bond between its O and the face's H", "shortest_distances_Å": {"its O to the face's Al": 1.85, "its H to the face's O": 1.35, "its O to the face's H": 1.85}, "its_most_stretched_bond": "O–H, by 15%", "bader_charge_of_the_bound_molecule_e": -0.11, "binding_energy_eV": {"r²SCAN+rVV10": -2.61, "rev-vdW-DF2": -2.4, "optB88-vdW": -2.61, "HSE06-D3(BJ)": -2.58, "ωB97M-V": -2.54, "spread": "0.21 eV (8%)"}, "vibrations": "calculated", "desorption": {"log10_prefactor_per_second_at_250_C": 22.2, "log10_rate_constant_per_second": {"r²SCAN+rVV10": [-8.7, -2.8, 1.2], "rev-vdW-DF2": [-6.1, -0.7, 3.0], "optB88-vdW": [-8.7, -2.8, 1.2], "HSE06-D3(BJ)": [-8.4, -2.5, 1.4], "ωB97M-V": [-7.9, -2.1, 1.8], "spread": [2.6, 2.1, 1.8]}}}, "fastest_reaction_by_r²SCAN+rVV10_at_250_C": {"equation": "OH* + BuPO₃H₂ → O₂P(OH)Bu* + H₂O (one of its paths)", "doubts": ["Some of these results are doubtful; see the notes after them."], "sort": "condensation of its O–H with the face's O–H group", "lengths_at_its_top_Å": {"O–H, parting": 1.71, "H–O, forming": 1.0, "Al–O, forming": 2.42}, "reaction_energy_with_the_by_product_in_the_gas_eV": {"r²SCAN+rVV10": -1.39, "rev-vdW-DF2": -1.21, "optB88-vdW": -1.38, "HSE06-D3(BJ)": -1.47, "ωB97M-V": -1.46, "spread": "0.26 eV (19%)"}, "the_same_with_the_product_settled_to_a_lower_form_which_the_rates_do_not_use_eV": {"r²SCAN+rVV10": -1.75, "rev-vdW-DF2": -1.56, "optB88-vdW": -1.75, "HSE06-D3(BJ)": -1.79, "ωB97M-V": -1.86, "spread": "0.30 eV (17%)"}, "desorption_barrier_of_the_by_product_eV": {"r²SCAN+rVV10": 1.06, "rev-vdW-DF2": 0.96, "optB88-vdW": 1.01, "HSE06-D3(BJ)": 0.94, "ωB97M-V": 1.0, "spread": "0.12 eV (11%)"}, "vibrations": "calculated", "log10_prefactor_per_second_at_250_C": 13.7, "notes_on_the_results": {"doubts": ["On its path the molecule comes near its periodic image, so the values include that contact."]}}, "other_reactions": [{"equation": "BuPO₃H₂ → O₂P(OH)Bu* + H*, by O–H scission", "doubts": ["Some of these results are doubtful; see the notes after them."], "notes_on_the_results": {"doubts": ["At 250 °C its product mostly falls back.", "Its reaction energy is that of a lower form of the product, to which no way was calculated."]}}, {"equation": "OH* + BuPO₃H₂ → O₂P(OH)Bu* + H₂O (one of its paths)", "doubts": ["Some of these results are doubtful; see the notes after them."], "r²SCAN+rVV10": {"reaction_energy_with_the_by_product_in_the_gas_eV": -0.49, "the_same_with_the_product_settled_to_a_lower_form_which_the_rates_do_not_use_eV": -1.19}, "notes_on_the_results": {"doubts": ["No barrier was found.", "Its rate has the by-product leave before the product takes its settled form, which has more bonds to the face. If the two go together, the reaction may last more readily than its rate says, by up to 6.3 decades in r²SCAN+rVV10 at 250 °C."]}}]}}, "inhibitor_layers": {"TiN(100)": {"form": "a layer of PC₄H₁₀O₃ from BuPO₃H₂, held by O–Ti bonds (BuPO₃H₂ → PC₄H₁₀O₃* + ½ H₂)", "doubts": ["Some of these results are doubtful; see the notes after them."], "molecules_in_the_cell": 10, "molecules_per_nm2": 5.6, "height_Å": 8.7, "bonds_to_the_face": {"O–Ti": {"for_each_molecule": 2.0, "mean_Å": 2.04}}, "share_of_the_face_hidden_from_above": 1.0, "widest_opening_from_above_Å": 0.0, "widest_opening_with_one_missing_Å": 1.9, "energy_of_adding_the_first_eV": {"r²SCAN+rVV10": -3.25, "rev-vdW-DF2": -2.82, "optB88-vdW": -3.09, "spread": "0.43 eV (13%)"}, "loss_by_heat": {"equation": "2 PC₄H₁₀O₃* → PC₄H₁₀O₂* + PC₄H₉O₃* + HO*", "doubts": ["An acid's layer on a metal may also decompose by C–H scission, which wasn't searched, and so may go far sooner than this.", "Some of these results are doubtful; see the notes after them."], "reaction_energy_eV": {"r²SCAN+rVV10": 2.65, "rev-vdW-DF2": 2.56, "optB88-vdW": 2.51, "spread": "0.14 eV (5%)"}, "vibrations": "calculated and estimated", "log10_rate_of_crossing_its_top_per_molecule_per_second": {"r²SCAN+rVV10": [-19.0, -12.8, -8.6], "rev-vdW-DF2": [-17.8, -11.9, -7.8], "optB88-vdW": [-17.7, -11.7, -7.7], "spread": [1.3, 1.1, 0.9]}, "notes_on_the_results": {"doubts": ["By r²SCAN+rVV10 at 250 °C its product mostly falls back, so its rate of crossing is an upper limit on its decomposing by this path.", "In 2 PC₄H₁₀O₃* → PC₄H₁₀O₂* + PC₄H₉O₃* + HO* nothing was followed to the gas. Its products lie where the path ended, which may be far above their lowest places. So the molecule may decompose nearly as fast as it crosses that top."]}}, "loss_by_H₂": {"equation": "C₄H₁₀O₃P* + H₂ → BuPO₃H₂ + H*", "doubts": ["Some of these results are doubtful; see the notes after them."], "note": "In r²SCAN+rVV10 its top is crossed far faster than this, and the rate is set by the escape of what leaves.", "reaction_energy_with_the_by_product_adsorbed_eV": {"r²SCAN+rVV10": 2.33, "rev-vdW-DF2": 2.24, "optB88-vdW": 2.33, "spread": "0.09 eV (4%)"}, "reaction_energy_with_the_by_product_in_the_gas_eV": {"r²SCAN+rVV10": 4.03, "rev-vdW-DF2": 3.61, "optB88-vdW": 4.04, "spread": "0.43 eV (11%)"}, "vibrations": "calculated", "log10_rate_per_molecule_per_second": {"r²SCAN+rVV10": [-35.7, -26.5, -20.2], "rev-vdW-DF2": [-30.7, -22.6, -18.0], "optB88-vdW": [-35.8, -26.5, -20.2], "spread": [5.1, 3.9, 2.2]}, "notes_on_the_results": {"doubts": ["A stretch of its way has no located saddle, and a higher one may lie there.", "This is of H₂'s binding. No bound state of the whole molecule was found."]}}, "notes_on_the_results": {"doubts": ["The program warned of the cell with 6 molecules (density in vacuum).", "The program warned of the cell with 7 molecules (density in vacuum).", "The program warned of the cell with 8 molecules (density in vacuum).", "The program warned of the cell with 9 molecules (density in vacuum).", "The program warned of the cell with 10 molecules (density in vacuum).", "The program warned of the cell with 11 molecules (density in vacuum).", "The program warned of the layer with a hole (density in vacuum)."]}}}, "precursor_on_a_full_layer": {"TiN(100)": {"not_searched": ["The clean face's reaction Mo(PhEt)₂ → C₁₆H₁₉Mo* + H*, by C–H scission, with the H going to the face's N wasn't searched here."], "whole_molecule": {"held_by": "no bond or hydrogen bond, going by distances", "shortest_distances_Å": {"its H to an inhibitor's H": 2.23}, "height_of_its_Mo_above_the_undisturbed_layer's_highest_heavy_atom_Å": 4.4, "bader_charge_of_the_bound_molecule_e": 0.07, "binding_energy_eV": {"r²SCAN+rVV10": -0.51, "rev-vdW-DF2": -0.47, "optB88-vdW": -0.73, "spread": "0.26 eV (51%)"}, "vibrations": "estimated", "desorption": {"log10_rate_constant_per_second": {"r²SCAN+rVV10": ["at once", "at once", "at once"], "rev-vdW-DF2": ["at once", "at once", "at once"], "optB88-vdW": [11.1, 12.5, "at once"]}}}}, "Al₂O₃": {"note": "These take the layer as given, though r²SCAN+rVV10 doesn't show it to stay at 250 or 350 °C.", "cell": "1.11 nm², with 207 atoms in the slab and its layer, 1×1 k-points and a cutoff of 540 eV", "doubts": ["Some of these results are doubtful; see the notes after them."], "not_searched": ["The clean face's reaction Mo(PhEt)₂ → Mo(PhEt)* + PhEt wasn't searched here."], "whole_molecule": {"held_by": "no bond or hydrogen bond, going by distances", "shortest_distances_Å": {"its H to an inhibitor's O": 2.42}, "height_of_its_Mo_above_the_undisturbed_layer's_highest_heavy_atom_Å": 0.5, "bader_charge_of_the_bound_molecule_e": 0.02, "binding_energy_eV": {"r²SCAN+rVV10": -0.78, "rev-vdW-DF2": -0.7, "optB88-vdW": -1.1, "HSE06-D3(BJ)": -0.8, "spread": "0.40 eV (51%)"}, "vibrations": "estimated", "desorption": {"log10_prefactor_per_second_at_250_C": 18.4, "log10_rate_constant_per_second": {"r²SCAN+rVV10": [10.5, 12.1, 13.1], "rev-vdW-DF2": [11.4, 12.8, "at once"], "optB88-vdW": [6.7, 8.9, 10.4], "HSE06-D3(BJ)": [10.2, 11.8, 12.9], "spread": [4.7, 3.9, null]}}}, "notes_on_the_results": {"doubts": ["The bound precursor comes within 2.6 Å of its periodic image, so its energy includes that contact.", "The search met a form of the layer that lies 0.35 eV below the one that it was given, and its energies count from that."]}}}, "precursor_on_a_layer_with_one_molecule_missing": {"TiN(100)": {"not_searched": ["The clean face's reaction Mo(PhEt)₂ → C₁₆H₁₉Mo* + H*, by C–H scission, with the H going to the face's N wasn't searched here."], "whole_molecule": {"held_by": "no bond or hydrogen bond, going by distances", "shortest_distances_Å": {"its H to an inhibitor's H": 2.21}, "height_of_its_Mo_above_the_undisturbed_layer's_highest_heavy_atom_Å": 3.0, "bader_charge_of_the_bound_molecule_e": 0.06, "binding_energy_eV": {"r²SCAN+rVV10": -0.58, "rev-vdW-DF2": -0.49, "optB88-vdW": -0.78, "spread": "0.29 eV (50%)"}, "vibrations": "estimated", "desorption": {"log10_rate_constant_per_second": {"r²SCAN+rVV10": [12.9, "at once", "at once"], "rev-vdW-DF2": ["at once", "at once", "at once"], "optB88-vdW": [10.5, 12.0, 13.1]}}}}, "Al₂O₃": {"note": "These take the layer as given, though r²SCAN+rVV10 doesn't show it to stay at 250 or 350 °C.", "cell": "1.11 nm², with 191 atoms in the slab and its layer, 1×1 k-points and a cutoff of 540 eV", "doubts": ["Some of these results are doubtful; see the notes after them."], "not_searched": ["The clean face's reaction Mo(PhEt)₂ → Mo(PhEt)* + PhEt wasn't searched here."], "whole_molecule": {"held_by": "no bond or hydrogen bond, going by distances", "shortest_distances_Å": {"its H to an inhibitor's H": 2.14}, "height_of_its_Mo_above_the_undisturbed_layer's_highest_heavy_atom_Å": 0.0, "bader_charge_of_the_bound_molecule_e": 0.03, "binding_energy_eV": {"r²SCAN+rVV10": -0.89, "rev-vdW-DF2": -0.84, "optB88-vdW": -1.28, "HSE06-D3(BJ)": -0.93, "spread": "0.44 eV (49%)"}, "vibrations": "estimated", "desorption": {"log10_prefactor_per_second_at_250_C": 18.4, "log10_rate_constant_per_second": {"r²SCAN+rVV10": [9.2, 11.0, 12.2], "rev-vdW-DF2": [9.7, 11.4, 12.5], "optB88-vdW": [4.6, 7.3, 9.0], "HSE06-D3(BJ)": [8.8, 10.6, 11.9], "spread": [5.1, 4.1, 3.5]}}}, "notes_on_the_results": {"doubts": ["The bound precursor comes within 2.8 Å of its periodic image, so its energy includes that contact.", "The search met a form of the layer that lies 0.47 eV below the one that it was given, and its energies count from that."]}}}, "run_times": {"about": "Measured hours of all the calculations that this pair draws on, most of which other records share. A card is a GPU.", "programs": ["dft", "dft", "PET-MAD-S 1.6.0", "dft-python", "simple-dftd3 1.7"], "r²SCAN+rVV10": {"core_hours": 3241.18}, "rev-vdW-DF2": {"core_hours": 380.85}, "optB88-vdW": {"core_hours": 324.51}, "HSE06-D3(BJ)": {"core_hours": 27.72, "card_hours": 0.26}, "ωB97M-V": {"core_hours": 12.91, "card_hours": 0.29}, "searches, and other runs": {"core_hours": 2073.06, "card_hours": 0.39}}}